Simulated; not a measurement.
{"formula": "GeSbTe3", "space_group": "R-3", "property": "lattice thermal conductivity", "of": {"temperature_K": 600}, "method": {"name": "the phonons' Boltzmann equation with three-phonon, four-phonon and isotope scattering, and wave-like tunnelling between branches, on forces from r²SCAN+rVV10", "program": "The DFT code, phono3py 4.13 and FourPhonon 1.3, with our own scripts for the force constants", "known_error": "In our test of r²SCAN+rVV10 near 300 K on 14 crystals of layers or chains, and none of molecules, it was typically a factor of 1.4 from the measured value, and mostly too high."}, "notes": ["The crystal is taken as perfectly ordered, and any mixing of its elements on one kind of site, as in a solid solution, would usually lower the conductivity, and greatly if their masses differ widely.", "The conductivity is a mean over directions, for the perfect lattice as it is at 0 K, whether or not that survives to this temperature.", "The force constants were fitted to the forces in 142 randomly displaced supercells, with Born charges found by perturbation theory with r²SCAN.", "The strongest bonds set the cubic forces' share, which says little of a loosely held atom.", "The carriers' medians are weighted by the heat that each mode carries, and that of the free path needn't be the product of the other two. These medians follow whichever modes still carry the heat, so more scattering can raise them.", "Branches are counted from the lowest at each wavevector.", "The phonons' mesh has 1,089 wavevectors, and a listed mode's share of the heat is that of all its equivalent wavevectors together. The modes nearest Γ also stand for the longer waves that the mesh misses, so their shares, and those of the lowest frequencies, depend on the mesh.", "Tunnelling between branches is in the conductivity, and is left out of the shares of the heat and of the medians.", "The grains' walls are taken to scatter every phonon.", "Wavevectors q are in the reciprocal axes of the conventional cell.", "The values leave out spin–orbit coupling.", "The remaining notes are on the crystal's structure and ground state.", "The ground state's two gaps alone don't show whether spin–orbit coupling has inverted the bands.", "Without spin–orbit coupling, a narrow gap in r²SCAN+rVV10 of a compound of Sb, Te, Hg or Tl can be too wide as well as too narrow.", "With spin–orbit coupling a gap in r²SCAN+rVV10 is usually too narrow, unless the bands are inverted, so it needn't be nearer the real one than the gap without."], "caution": "Some of these results are doubtful; see the notes after them.", "structure": {"cell": {"a": 7.268, "c": 21.449}, "sites": [["Ge", "6c", 0, 0, 0.056], ["Sb", "6c", 0, 0, 0.3337], ["Te", "18f", 0.0023, 0.342, 0.9079]], "relaxed_in": "r²SCAN+rVV10", "starting_structure": "a guess, made by putting other elements into another crystal's structure, and relaxing or resizing it with learned potentials"}, "values": {"conductivity_W_per_m_K": 0.9, "conductivity_by_axis_W_per_m_K": {"a": 1.2, "b": 1.2, "c": null}, "isotopically_pure_conductivity_W_per_m_K": 0.91, "conductivity_in_100_nm_grains_W_per_m_K": 0.74, "frequency_below_which_heat_is_carried_in_100_nm_grains_cm-1": {"50%": 29, "90%": 66}, "percent_of_heat_by_the_lowest_three_branches_in_100_nm_grains": 68, "lattice_thermal_diffusivity_mm2_per_s": 0.72, "isochoric_heat_capacity_MJ_per_m3_K": 1.26, "heat_carriers": {"median_free_path_nm": 16, "median_speed_km_per_s": 1.5, "median_lifetime_ps": 9.9, "percent_of_heat_capacity_that_carries_half_the_heat": 1.2}, "frequency_below_which_heat_is_carried_cm-1": {"50%": 25, "90%": 59}, "percent_of_heat_by_frequency_cm-1": {"0 to 10": 5, "10 to 20": 33, "20 to 30": 23, "30 to 40": 15, "40 to 50": 8, "50 to 60": 6, "60 to 70": 2, "70 to 80": 2, "80 to 90": 1, "over 90": 4}, "percent_of_heat_by_branch": {"1": 29, "2": 24, "3": 21, "4": 9, "5": 3, "6": 3, "7 to 30": 12}, "modes_that_carry_the_most_heat": [{"branch": 3, "at": "q = (1/11, 0, 0)", "equivalent_wavevectors": 6, "frequency_cm-1": 15, "speed_km_per_s": 3.1, "lifetime_ps": 32, "percent_of_heat": 4.9}, {"branch": 1, "at": "q = (0, 1/11, 1/3)", "equivalent_wavevectors": 6, "frequency_cm-1": 11, "speed_km_per_s": 2.1, "lifetime_ps": 45, "percent_of_heat": 2.9}, {"branch": 3, "at": "q = (1/11, 0, 1/3)", "equivalent_wavevectors": 6, "frequency_cm-1": 19, "speed_km_per_s": 2.8, "lifetime_ps": 20, "percent_of_heat": 2.4}, {"branch": 2, "at": "q = (1/11, 0, 0)", "equivalent_wavevectors": 6, "frequency_cm-1": 10, "speed_km_per_s": 2.0, "lifetime_ps": 37, "percent_of_heat": 2.3}, {"branch": 1, "at": "q = (1/11, 0, 1/3)", "equivalent_wavevectors": 6, "frequency_cm-1": 11, "speed_km_per_s": 2.1, "lifetime_ps": 37, "percent_of_heat": 2.3}, {"branch": 3, "at": "q = (0, 1/11, 1/3)", "equivalent_wavevectors": 6, "frequency_cm-1": 19, "speed_km_per_s": 2.8, "lifetime_ps": 19, "percent_of_heat": 2.2}, {"branch": 2, "at": "q = (1/11, 0, 1/3)", "equivalent_wavevectors": 6, "frequency_cm-1": 12, "speed_km_per_s": 1.7, "lifetime_ps": 41, "percent_of_heat": 1.7}, {"branch": 3, "at": "q = (1/11, 1/11, 0)", "equivalent_wavevectors": 6, "frequency_cm-1": 26, "speed_km_per_s": 3.0, "lifetime_ps": 14, "percent_of_heat": 1.6}], "heat_capacity_weighted_anharmonic_linewidth_percent_of_frequency": 5.3, "that_linewidth_without_four_phonon_scattering_percent": 3.1, "cubic_forces_at_classical_thermal_displacements_percent_of_harmonic": 27, "four_phonon_percent_of_heat_carrying_phonons_scattering": 13, "tunnelling_percent_of_conductivity": 16}, "ground_state": {"method": "r²SCAN+rVV10", "program": "dft", "energy_above_hull_meV_per_atom": 0, "magnetic_order": "none"}, "notes_on_the_results": {"notes": ["The lowest value by direction isn't settled, since much of it is tunnelling between modes, which this method overestimates across weakly bound layers or chains. So only the highest counts as a value.", "The conductivity would be 14% higher without four-phonon scattering, and unchanged in the relaxation-time approximation.", "Our own correction for the longest sound waves, which phono3py's mesh samples poorly, gives 9% of the conductivity.", "Tunnelling isn't calculated again for the mean values without four-phonon scattering, with one isotope of each element and in grains, but is held at 0.14 W/(m K).", "By the fitted force constants, the lowest optical mode at Γ is 39 cm⁻¹, with 58% of its kinetic energy on Te and 42% on Sb; and the lowest mode of the waves that double the cell, at q = (0, 0, 3/2), is 19 cm⁻¹, moving the atoms mostly perpendicular to c, with 59% of its kinetic energy on Te, 28% on Sb and 13% on Ge. Under 40 cm⁻¹ the fit can be off by tens of cm⁻¹, and can hide a weak instability.", "At 600 K its phonons are strongly damped. Heat then also shifts their frequencies, which is left out, and can change the value by a third or more.", "A separate calculation of its harmonic spectrum, by frozen waves, found no imaginary mode at its own wavevectors.", "The remaining notes are on the crystal's structure and ground state.", "An estimate puts this formula's other structure higher. It rests on a stored DFT result in the DFT code's r²SCAN+D4, shifted by a fit to the scale of the DFT code's r²SCAN+rVV10. Only the shift depends on a structure that a learned potential relaxed."]}, "run_times": {"this_property": ["Drawing of randomly displaced supercells: 2 s on 4 vCPUs (AMD EPYC).", "r²SCAN+rVV10 single point, 122 runs: from 10 s (30 atoms, 2×2×2 k-mesh) to 49 s (30 atoms, 24 k-points) on 16 vCPUs, summing to 37 min.", "r²SCAN+rVV10 single point, 24 runs (30 atoms, 6 k-points): 25 to 44 s each on 4 vCPUs (AMD EPYC), summing to 13 min.", "r²SCAN DFPT permittivity and Born charges with their ground state (10 atoms, 5×5×5 k-mesh, further k-points of its own for the field's response): 2.1 min on 16 vCPUs (AMD EPYC).", "phono3py and FourPhonon, phonon Boltzmann transport with three-phonon scattering and randomly sampled four-phonon processes, after a fit of force constants to given forces (10 atoms, 1,089 three-phonon q-points): 3.9 min on 16 vCPUs (AMD EPYC).", "Together these used 12 vCPU-hours."]}}